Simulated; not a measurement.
{"formula": "SrMoO4", "space_group": "I4_1/a", "property": "sound speeds, the Debye temperature, and rough estimates of the thermal conductivity", "method": {"name": "Christoffel's equation for sound, starting from the crystal as relaxed in revPBE+D3", "program": "dft", "run_in": "revPBE+D3", "by_quantity": ["Debye temperature, longitudinal speed of sound, transverse speed of sound: revPBE+D3, from the elastic constants"], "in_general": "The elastic constants, from strained cells in the ground state's own method, give the speeds and the Debye temperature. Cahill's model gives the conductivity of a glass, and Slack's formula a rough one for the crystal, with no scattering calculated and the anharmonicity guessed from Poisson's ratio. In our test on 51 measured crystals, with r²SCAN's elastic constants, Slack's was typically off by a factor of 2.6, either way. The ground state's own program gives the stresses. Our own scripts fit the elastic constants to them, and apply the published formulas."}, "values": {"longitudinal_sound_speed_of_a_polycrystal_in_km/s": 4.87, "shear_sound_speed_of_a_polycrystal_in_km/s": 2.68, "Debye_mean_of_the_sound_speeds_in_km/s": 2.97, "highest_sound_speed_in_any_direction_in_km/s": 5.32, "lowest_sound_speed_in_any_direction_in_km/s": 2.22, "acoustic_impedance_of_a_polycrystal_in_MRayl": 22.5, "Debye_temperature_from_the_elastic_constants_in_K": 359, "least_lattice_thermal_conductivity_at_300_K_by_Cahill's_model_in_W/(m_K)": 0.85, "lattice_thermal_conductivity_at_300_K_by_Slack's_formula_in_W/(m_K)": 3.3}, "structure": {"origin_choice": 2, "cell": {"a": 5.429, "c": 12.103}, "sites": [["Sr", "4a", 0, 0.25, 0.125], ["Mo", "4b", 0, 0.25, 0.625], ["O", "16f", 0.1355, 0.0116, 0.7061]], "relaxed_in": "revPBE+D3", "starting_structure": "a measured one from the Crystallography Open Database"}, "notes_on_the_results": {"notes": ["Sound, from the elastic constants by the DFT code's revPBE+D3: in a polycrystal 4.87 km/s lengthwise and 2.68 in shear, from a bulk modulus of 65.5 GPa, a shear modulus of 33.0 GPa and a density of 4.61 g/cm³. Its acoustic impedance is 22.5 MRayl.", "The three waves' speeds in km/s are 4.96, 2.93 and 2.70 along a; 4.59, 2.70 and 2.70 along c. Over all directions they range from 2.22 to 5.32.", "Debye temperature: 359 K, from a mean speed of 2.97 km/s, which is over the single crystal's directions and weights the slowest waves most.", "Cahill's model gives 0.85 W/(m K) at 300 K for the conductivity that its lattice would have as a glass, which is roughly the least that it could have.", "Slack's formula gives 3.3 W/(m K) at 300 K, for 12 atoms in the primitive cell and a Grüneisen parameter of 1.68, which is only guessed from Poisson's ratio, 0.28. No scattering of phonons was calculated."]}, "run_times": {"this_calculation": ["revPBE+D3 relaxation in a fixed cell for the elastic constants, 4 runs (12 atoms, 128 k-points, 6 steps): 14 to 29 s each on 16 vCPUs (Intel Xeon), summing to 71 s.", "revPBE+D3 relaxation in a fixed cell for the elastic constants (12 atoms, 128 k-points, 3 steps): 9 s on 4 vCPUs (Intel Xeon).", "Together these used 20 vCPU-minutes."]}}